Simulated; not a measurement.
{"title": "A matched pair for the selective deposition of HfO₂: Hf(NMe₂)₄, with no inhibitor, on W(110) and on TiO₂", "precursor": "Hf(NMe₂)₄ [tetrakis(dimethylamido)hafnium]", "series": ["Selective deposition: Hf(NMe₂)₄ [tetrakis(dimethylamido)hafnium], with no inhibitor, on two surfaces. The first is bare W(110), and the second is each member in turn"], "method": "Plane-wave PAW DFT, on periodic slabs. Learned potentials quenched any glass and proposed the poses and paths, and r²SCAN+rVV10 refined the lowest, so it gives the structures, bond lengths and charges. The other functionals' energies are single points on those structures, with hybrids only where the slab has a gap. A lower pose or path may exist, and only a few sorts of first reaction were searched.", "known_errors": "Such calculations failed our test of whether they predict a measured selectivity. A kinetic rule, which we fixed beforehand, turned their energies into a call of growth on one surface, on the other, or with no selectivity. It was right for 22 of 50 published cases (44%), where always saying “no selectivity” is right for 25. Of the 25 selective cases it got 6 and had 3 backwards, and it called 9 of the other 25 selective. Where all the functionals agreed it was right for 19 of 38. On 24 further cases it got 11, as does that same guess. This tests the slabs, the energies and that rule together, and says nothing of any one energy's accuracy. The simpler comparisons of rates that are given here weren't tested themselves, and neither they nor the methods' agreement should be read as a forecast of whether or where a film grows. Each surface is one small, ideal patch, which is taken to stay as it is. A rate is that of the most reactive site that was found, however scarce, so a face with few such sites can seem as reactive as one with many. Steps, grain boundaries, dirt, later reactions, the precursor's decomposition in the gas and the growth of nuclei are left out, so a ratio of first steps' rates isn't a film's selectivity. This method's transition states missed our check against measurements: r²SCAN+rVV10 put 18 of 19, mostly of small molecules on silicon and metals, lower against the gas than experiments do, and was off by 0.38 eV on average (76% of their mean size, or 3.7 decades in a rate at 250 °C), and rev-vdW-DF2 by 0.30 eV (59%). A second check judged r²SCAN+rVV10's mean errors by pass marks that we fixed beforehand. Its measurements are mostly of small molecules, and its desorptions mostly of weakly bound ones, near 200 K. The 55 free-energy barriers to desorption from metals were 22% off, mostly too high, which passes, but is no better than guessing one value for all (rev-vdW-DF2 was 30% off, mostly too low, and misses). Without Au and Ag r²SCAN+rVV10's error is 32%, which would miss. The 31 on bare oxides and graphite were 18% off, which passes (rev-vdW-DF2 was 29% off, and misses). The 20 prefactors of desorption were 1.5 decades off, mostly too high, which only just passes, but is no better than guessing one value for all. The 16 free-energy barriers to a first reaction on metals were 26% off, mostly too low, which misses (rev-vdW-DF2 was 26% off, mostly too low, and misses). The 14 free-energy barriers to a layer's decomposition on metals were 51% off, mostly too high, which misses, and is no better than guessing one value for all (rev-vdW-DF2 was 50% off, and misses). The worst was four times too high, in a perfect layer that left its fragments no free site, and 3 more layers gave no value. The 10 chances that a precursor reacts at a collision were 4.2 decades off, too high in 8, which misses, and is no better than guessing one value for all (rev-vdW-DF2 was 4.0 decades off, too high in 8, and misses). About half of those references are our estimates from the dose that saturates a face, whereas the calculation is for its best site. The 12 chances that H₂ or CH₄ reacts at a collision with a metal were 1.6 decades off, too high in 12, which passes (rev-vdW-DF2 was 1.0 decades off, too high in 10, and passes). The 43 full layers' densities were 27% off, which misses. On metals the outcome was right for 42 of 43 molecules that react on heating, and 18 of 27 that leave whole, which misses. Another 5 of its slowest cases hadn't ended. No rate was checked for a precursor of Mo, Ru or Hf, on a native oxide, or for any precursor on a layer.", "definitions": "Energies are electronic ones, in eV, with no zero-point term. A binding energy, a top and a reaction energy count from the surface and the molecule apart, and are negative where they lie lower. A reaction's top is its highest saddle, or what stands in for one, and its products may lie higher still. Its barrier is that top above the whole molecule's bound state, as it's given. No barrier was searched between that state and the gas or a path's start, so the desorption barrier is taken as the binding's size. A reaction's values are those of the site where its path was followed, and its product may lie lower at another. A table of the fastest reaction's rates takes each method's own fastest at each temperature. A star marks what is bound to the surface, and ·H a molecule or ligand that has taken up a hydrogen.", "rates": {"about": "Rates are by transition-state theory, from each named method's energies on r²SCAN+rVV10's structures, with a value for each temperature. The spread is the range of the methods' logarithms. rev-vdW-DF2 and optB88-vdW are close kin, so their agreement shows little. Gases are ideal, with their translation, rigid rotation, symmetry number and spin. Calculated vibrations are r²SCAN+rVV10's harmonic ones, of the whole molecule and of the surface's light atoms that it engages. A small imaginary one counts as real, and any under 50 cm⁻¹ is raised to that. Estimated vibrations come from a rule of ours, which turns a gas's rigid motions into soft vibrations and is fitted to calculated ones, so their prefactors are only typical ones. On 919 calculated states, most of them outside that fit, it misses the free energy's thermal part by 12% on average (about 13-fold in a rate at 280 °C), and by far more with bulky ligands, so it's shifted to match a like calculated state where there is one. Every site is taken to cover 0.2 nm², to match the calculated one, to ignore its neighbours and to trap each molecule that strikes it while it's empty. Desorption follows from that by detailed balance. “At once” marks a constant over kT/h, about 10¹³ s⁻¹, where this theory fails and no spread is given. A reaction's rate is how fast an unreacted site is converted for good, if that were its only reaction. A product can fall back until its by-product leaves, or until a further step uses it up, which is assumed to take a second. Only the time that a site spends unreacted is counted, so a rate can exceed that step's. An H atom that splits off an arriving molecule on a metal is assumed not to return. The rate includes the wait for a molecule, so it can't exceed the collisions, and methods that all reach that limit may still differ on the barrier. Tunnelling, other conformers and a weakly bound molecule's free gliding are left out, so the spread isn't the whole error. These are single steps on an ideal face, and not rates of growth.", "celsius": [150, 250, 350], "pressures_Pa": {"precursor": 10}}, "surfaces": {"W(110)": {"is": "bare W(110)", "work_function_eV": {"r²SCAN+rVV10": 4.99}}, "TiO₂": {"is": "amorphous TiO₂ with 4.1 OH per nm²", "note": "This is one patch of 1.5 nm² of one glass, whose sites differ from each other and from other patches'. It has a hollow about 5 Å deep. In r²SCAN+rVV10 its three water molecules gain 1.35, 1.05 and 0.44 eV in turn, so the last is too weakly bound to stay even in moist air, and the second would probably desorb in a hot, dry reactor.", "slab's_band_edges_from_the_vacuum_eV": {"r²SCAN+rVV10": {"highest_filled": -7.82, "lowest_empty": -4.6}, "HSE06-D3(BJ)": {"highest_filled": -8.55, "lowest_empty": -4.15}}}}, "precursor_on_the_clean_surfaces": {"W(110)": {"cell": "1.13 nm², 64 atoms before the gas, 3×3 k-points and 510 eV", "whole_molecule": {"held_by": "3 bonds between its Hf and the face's W and 3 bonds between its N and the face's W", "shortest_distances_Å": {"its Hf to the face's W": 2.97, "its N to the face's W": 2.3}, "its_most_stretched_bond": "Hf–N, by 7%", "bader_charge_of_the_bound_molecule_e": -0.37, "binding_energy_eV": {"r²SCAN+rVV10": -4.02, "rev-vdW-DF2": -3.41, "optB88-vdW": -3.36, "spread": "0.66 eV (16%)"}, "vibrations": "calculated", "desorption": {"log10_prefactor_per_second_at_250_C": 23.8, "log10_rate_constant_per_second": {"r²SCAN+rVV10": [-23.7, -14.6, -8.5], "rev-vdW-DF2": [-16.6, -8.8, -3.6], "optB88-vdW": [-15.9, -8.3, -3.2], "spread": [7.8, 6.3, 5.3]}}}, "fastest_reaction_by_r²SCAN+rVV10_at_250_C": {"equation": "Hf(NMe₂)₄ → C₈H₂₃HfN₄* + H*, by C–H scission", "sort": "scission of one of its C–H bonds", "lengths_at_its_top_Å": {"C–H, parting": 1.48}, "bader_charge_of_the_gas's_atoms_at_its_end_e": -1.24, "barrier_eV": {"r²SCAN+rVV10": 0.4, "rev-vdW-DF2": 0.37, "optB88-vdW": 0.44, "spread": "0.07 eV (18%)"}, "vibrations": "calculated", "log10_prefactor_per_second_at_250_C": 13.2}, "log10_rate_of_the_fastest_reaction_per_site_per_second": {"r²SCAN+rVV10": [4.1, 4.1, 4.0], "rev-vdW-DF2": [4.1, 4.1, 4.0], "optB88-vdW": [4.1, 4.1, 4.0], "spread": [0.0, 0.0, 0.0]}, "other_reactions": [{"equation": "Hf(NMe₂)₄ → Hf(NMe₂)₃* + NMe₂*", "doubts": ["Some of these results are doubtful; see the notes after them."], "notes_on_the_results": {"doubts": ["At 250 °C its product mostly falls back.", "One of its bonds parts where no saddle was located, so its saddle is that of another stage."]}}]}, "TiO₂": {"cell": "1.46 nm², 117 atoms before the gas, 1×1 k-points and 540 eV", "whole_molecule": {"held_by": "2 bonds between its Hf and the face's O and 2 bonds between its N and the face's Ti", "shortest_distances_Å": {"its Hf to the face's O": 2.23, "its N to the face's Ti": 2.18}, "its_most_stretched_bond": "Hf–N, by 9%", "bader_charge_of_the_bound_molecule_e": 0.35, "binding_energy_eV": {"r²SCAN+rVV10": -2.51, "rev-vdW-DF2": -2.01, "optB88-vdW": -2.36, "HSE06-D3(BJ)": -2.49, "spread": "0.50 eV (20%)"}, "vibrations": "calculated", "desorption": {"log10_prefactor_per_second_at_250_C": 24.6, "log10_rate_constant_per_second": {"r²SCAN+rVV10": [-3.0, 2.3, 5.8], "rev-vdW-DF2": [2.9, 7.0, 9.8], "optB88-vdW": [-1.3, 3.6, 7.0], "HSE06-D3(BJ)": [-2.9, 2.4, 5.9], "spread": [5.9, 4.7, 4.0]}}}, "fastest_reaction_by_r²SCAN+rVV10_at_250_C": {"equation": "O–H* + Hf(NMe₂)₄ → O–Hf(NMe₂)₃* + HNMe₂", "sort": "exchange of its NMe₂ with the face's O–H", "lengths_at_its_top_Å": {"O–H, parting": 1.0, "H–N, forming": 1.8, "Hf–O, forming": 2.43}, "barrier_eV": {"r²SCAN+rVV10": 0.32, "rev-vdW-DF2": 0.24, "optB88-vdW": 0.19, "HSE06-D3(BJ)": 0.17, "spread": "0.15 eV (47%)"}, "reaction_energy_with_the_by_product_in_the_gas_eV": {"r²SCAN+rVV10": -1.97, "rev-vdW-DF2": -1.65, "optB88-vdW": -1.91, "HSE06-D3(BJ)": -2.11, "spread": "0.46 eV (23%)"}, "desorption_barrier_of_the_by_product_eV": {"r²SCAN+rVV10": 1.4, "rev-vdW-DF2": 1.25, "optB88-vdW": 1.41, "HSE06-D3(BJ)": 1.38, "spread": "0.16 eV (11%)"}, "vibrations": "calculated", "log10_prefactor_per_second_at_250_C": 14.7}, "log10_rate_of_the_fastest_reaction_per_site_per_second": {"r²SCAN+rVV10": [4.1, 4.1, 4.0], "rev-vdW-DF2": [4.1, 4.1, 4.0], "optB88-vdW": [4.1, 4.1, 4.0], "HSE06-D3(BJ)": [4.1, 4.1, 4.0], "spread": [0.0, 0.0, 0.0]}, "other_reactions": [{"equation": "Hf(NMe₂)₄ → Hf(NMe₂)₃* + NMe₂*", "notes_on_the_results": {"doubts": ["At 250 °C its product mostly falls back."]}}]}}, "comparison": {"about": "These are calculated steps on ideal slabs, and no forecast of whether or where a film grows, even where the methods agree. A rule that we built on such steps called 22 of 50 published cases of selective deposition rightly (44%), where always saying “no selectivity” gets 25. What follows comes from the same states as the rates above. The precursor's uptake is how often an empty site gains it for at least a second. Where the bound molecule stays that long, every collision is assumed to count, less any that a calculated saddle before that state turns back. Otherwise it's the collisions times the chance of its likeliest reaction that leaves its central atom there. It has a range where a product can fall back or carry that atom off, or where the whole molecule, if it ignored its neighbours, would fill most sites but leaves within a second, as the further step that uses that state up takes a second or no time. Where r²SCAN+rVV10 has a by-product leave within that second, its calculated exit is the further step, and gives no range.", "log10_of_the_precursor's_uptake_on_W(110)_over_that_on_TiO₂": {"r²SCAN+rVV10": [0.0, 0.0, 0.0], "rev-vdW-DF2": [0.0, 0.0, 0.0], "optB88-vdW": [0.0, 0.0, 0.0], "spread": [0.0, 0.0, 0.0]}, "at_250_C": "By r²SCAN+rVV10, on W(110) the precursor binds by 4.0 eV and stays, and is assumed to be taken up at every collision, which is an upper limit, as any barrier on its way in is left out. On TiO₂ the precursor is taken up by reacting (O–H* + Hf(NMe₂)₄ → O–Hf(NMe₂)₃* + HNMe₂), at about 10^4 s⁻¹. Its calculated uptake is within tenfold on the two by all 3 methods. It's over 1 s⁻¹ on both by all 3 methods."}, "run_times": {"about": "Measured hours of all the calculations that this pair draws on, most of which other records share. A card is a GPU.", "programs": ["dft", "dft", "PET-MAD-S 1.6.0", "simple-dftd3 1.7"], "r²SCAN+rVV10": {"core_hours": 470.68}, "rev-vdW-DF2": {"core_hours": 18.53}, "optB88-vdW": {"core_hours": 16.43}, "HSE06-D3(BJ)": {"core_hours": 2.9, "card_hours": 0.06}, "searches, and other runs": {"core_hours": 120.29, "card_hours": 0.07}}}